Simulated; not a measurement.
{"title": "Ir dissolved in C49 TiSi₂", "series": ["Guests in C49 TiSi₂, between the sites", "Guests in C49 TiSi₂, on the Si site", "Guests in C49 TiSi₂, on the Ti site", "Ir in silicides, between the sites", "Ir in silicides, on a metal's site", "Ir in silicides, on a non-metal's site"], "method": "Plane-wave PAW DFT in our DFT code, in a neutral periodic cell of the ideal crystal, of fixed size, at 0 K, with no zero-point energy or spin–orbit coupling. The learned potential PET-OMat-S 1.0 proposed starting structures, and gives none of the values. r²SCAN relaxed them with quicker settings: a 2×2×2 k-mesh, a smearing of 0.2 eV, coarser grids, larger cores for a host's late metals, and plane waves that fade out around 390 eV. r²SCAN's energies are single points at those structures, on a 5×5×5 mesh (interpolated from a coarser one) with that cutoff at 570 eV and a search for lower electronic and magnetic states, and are extrapolated from a smearing of 0.1 eV to none. PBEsol, RPBE and optB86b-vdW gave single points on the coarse mesh, with spin only where r²SCAN has moments and with those structures stretched to each one's own lattice, and take r²SCAN's correction for the mesh.", "definitions": "A solution energy is that of putting one guest atom in the crystal, and is positive where that costs energy. The guest comes from face-centred cubic Ir. A removed host atom goes to a reservoir at either of two limits. Each is where the host meets that pure element (hexagonal close-packed Ti; diamond-cubic Si) or, if that comes first, where the other element's vacancies cost nothing. Each method has its own limits, which are named as in r²SCAN. These are outer bounds, which ignore antisites, the host's other compounds and any that the guest would form. A relaxation volume is by how much the defect would swell the crystal at a fixed shape (which the bulk modulus also assumes), from the cell's pressure. The strain energy is roughly what that swelling would take off the solution energy, and hasn't been taken off. A route's highest saddle includes the making of any vacancy, and so is its activation energy in equilibrium, along its easiest direction. Routes and sites that aren't listed aren't compared, and may be lower.", "known_errors": "These solution energies haven't been checked against measurements. Interstitials' barriers in compounds haven't been checked against measurements. In compounds, activation energies were on average 51% off the measured ones, and 9 of 10 were too high. That misses our mark for the values. In tests, a final mesh 1.6 times as dense moved 9 solution energies by 0.03 eV on average (0.9% of their size, and 0.06 eV at most). Cells of twice the size moved 15 solution energies by 0.05 eV on average (1.4% of their size, and 0.19 eV at most). VASP in our DFT code's place moved 9 solution energies by 0.01 eV on average (0.3% of their size, and 0.03 eV at most).", "doubts": ["Some of these results are doubtful; see the notes after them."], "host": {"name": "C49 TiSi₂", "structure": "ZrSi₂ type (C49)", "space_group": "Cmcm (63)", "r²SCAN lattice constants, Å": [3.527, 13.514, 3.565], "r²SCAN bulk modulus, GPa": 139, "supercell": "120 sites, at least 13.2 Å from their images", "formation energy, eV per atom": {"r²SCAN": -0.55, "PBEsol": -0.67, "RPBE": -0.52, "optB86b-vdW": -0.57}, "r²SCAN mean Bader charges, e": {"Ti": 1.25, "Si": -0.62}, "r²SCAN chemical potentials, in eV from the pure elements'": {"Ti-rich (where Si vacancies cost nothing)": {"Ti": -0.25, "Si": -0.7}, "Si-rich": {"Ti": -1.66, "Si": 0.0}}}, "sites": {"on the Ti site": {"solution energy, eV": {"against pure Ti": {"r²SCAN": 2.45, "PBEsol": 2.54, "RPBE": 2.2, "optB86b-vdW": 2.41}, "Ti-rich (where Si vacancies cost nothing)": {"r²SCAN": 2.2, "PBEsol": 2.54, "RPBE": 2.01, "optB86b-vdW": 2.41}, "Si-rich": {"r²SCAN": 0.79, "PBEsol": 0.52, "RPBE": 0.63, "optB86b-vdW": 0.71}}, "agreement": "r²SCAN, PBEsol, RPBE and optB86b-vdW put its value against pure Ti from 2.20 to 2.54 eV, a spread of 14% of r²SCAN's value.", "in r²SCAN": {"guest's nearest atoms' distances, Å": {"Si": [2.39, 2.4, 2.4, 2.4, 2.67, 2.67, 2.67, 2.67]}, "guest's Bader charge, e": -1.88, "guest's Bader volume, Å³": 21.3, "guest's moment, μB": 0.0, "relaxation volume, Å³": 3.5, "those distances in the perfect crystal, Å": {"Si": [2.58, 2.58, 2.58, 2.58, 2.66, 2.66, 2.66, 2.66, 2.81, 2.81], "Ti": [3.31, 3.31]}, "guest's distance from the site, Å": 0.56, "largest move of a host atom, Å": 0.14, "strain energy of the fixed cell, eV": 0.0, "atoms around the guest (x y z from it, Å)": "Si 1.83 -1.55 0.00; Si -1.83 -1.54 0.00; Si 0.00 -1.52 -1.85; Si 0.00 -1.52 1.86; Si 1.67 1.16 -1.73; Si 1.67 1.16 1.73; Si -1.68 1.16 -1.72; Si -1.68 1.16 1.73; Si 1.73 2.80 0.00; Si -1.74 2.80 0.00"}}, "on the Si site": {"solution energy, eV": {"against pure Si": {"r²SCAN": -0.6, "PBEsol": -0.33, "RPBE": -0.6, "optB86b-vdW": -0.44}, "Ti-rich (where Si vacancies cost nothing)": {"r²SCAN": -1.31, "PBEsol": -1.33, "RPBE": -1.28, "optB86b-vdW": -1.29}, "Si-rich": {"r²SCAN": -0.6, "PBEsol": -0.33, "RPBE": -0.6, "optB86b-vdW": -0.44}}, "agreement": "r²SCAN, PBEsol, RPBE and optB86b-vdW put its value against pure Si from -0.60 to -0.33 eV, a spread of 45% of r²SCAN's value.", "in r²SCAN": {"guest's nearest atoms' distances, Å": {"Si": [2.47, 2.47, 2.47, 2.47, 2.62, 2.62], "Ti": [2.64, 2.64, 2.9, 2.9]}, "guest's Bader charge, e": -1.64, "guest's Bader volume, Å³": 19.8, "guest's moment, μB": 0.0, "relaxation volume, Å³": 2.6, "those distances in the perfect crystal, Å": {"Si": [2.51, 2.51, 2.51, 2.51, 3.13, 3.13, 3.15, 3.15], "Ti": [2.66, 2.66, 2.66, 2.66]}, "guest's distance from the site, Å": 0.28, "largest move of a host atom, Å": 0.3, "strain energy of the fixed cell, eV": 0.0, "atoms around the guest (x y z from it, Å)": "Si -1.71 0.29 -1.75; Si -1.71 0.29 1.75; Si 1.72 0.29 -1.75; Si 1.72 0.29 1.75; Si -1.64 -2.04 0.00; Si 1.65 -2.04 0.00; Ti 0.00 -1.76 1.97; Ti 0.00 -1.76 -1.97; Ti -1.79 2.28 0.00; Ti 1.79 2.28 0.00; Si 0.00 2.77 -1.78; Si 0.00 2.77 1.78", "each Wyckoff site's energy over the lowest, with the quicker settings, eV": [["4c", 0.99], ["4c", 0.0]]}}, "added, as an interstitial": {"solution energy, eV": {"r²SCAN": 0.57, "PBEsol": 1.0, "RPBE": 0.56, "optB86b-vdW": 0.82}, "agreement": "r²SCAN, PBEsol, RPBE and optB86b-vdW put it from 0.56 to 1.00 eV, a spread of 77% of r²SCAN's value.", "in r²SCAN": {"form": "The guest lies off the sites, 1.88 Å from the nearest.", "guest's nearest atoms' distances, Å": {"Si": [2.22, 2.25, 2.25, 2.26, 2.26], "Ti": [2.8, 2.87, 2.87, 2.87, 2.87]}, "guest's Bader charge, e": -3.6, "guest's Bader volume, Å³": 24.2, "guest's moment, μB": 0.0, "relaxation volume, Å³": 26.8, "atoms around the guest (x y z from it, Å)": "Si 0.00 2.22 0.00; Si 2.12 -0.75 0.00; Si -2.12 -0.75 0.00; Si 0.00 -0.79 -2.12; Si 0.00 -0.79 2.12; Ti 0.00 -2.80 0.00; Ti 1.79 1.28 1.84; Ti 1.79 1.28 -1.84; Ti -1.79 1.28 -1.84; Ti -1.79 1.28 1.84", "strain energy of the fixed cell, eV": 0.18}}}, "compared": {"Ti-rich (where Si vacancies cost nothing)": {"lowest of these sites": {"r²SCAN": "Si site", "PBEsol": "Si site", "RPBE": "Si site", "optB86b-vdW": "Si site"}, "each route's highest saddle over the guest on its lowest site, eV": {"as an interstitial": {"r²SCAN": 5.19, "PBEsol": 5.5, "RPBE": 4.91, "optB86b-vdW": 5.24}, "by Ti vacancies": {"r²SCAN": 10.12, "PBEsol": 10.81, "RPBE": 9.3, "optB86b-vdW": 10.24}, "by Si vacancies": {"r²SCAN": 1.45, "PBEsol": 1.52, "RPBE": 1.38, "optB86b-vdW": 1.32}}, "lowest of these routes": {"r²SCAN": "by Si vacancies", "PBEsol": "by Si vacancies", "RPBE": "by Si vacancies", "optB86b-vdW": "by Si vacancies"}}, "Si-rich": {"lowest of these sites": {"r²SCAN": "Si site", "PBEsol": "Si site", "RPBE": "Si site", "optB86b-vdW": "Si site"}, "each route's highest saddle over the guest on its lowest site, eV": {"as an interstitial": {"r²SCAN": 4.48, "PBEsol": 4.5, "RPBE": 4.22, "optB86b-vdW": 4.39}, "by Ti vacancies": {"r²SCAN": 6.59, "PBEsol": 5.77, "RPBE": 5.86, "optB86b-vdW": 6.0}, "by Si vacancies": {"r²SCAN": 2.15, "PBEsol": 2.53, "RPBE": 2.07, "optB86b-vdW": 2.16}}, "lowest of these routes": {"r²SCAN": "by Si vacancies", "PBEsol": "by Si vacancies", "RPBE": "by Si vacancies", "optB86b-vdW": "by Si vacancies"}}}, "notes_on_the_results": {"doubts": ["The route by Ti vacancies has doubts, which its own record lists."]}, "run_times": ["r²SCAN relaxation of the perfect supercell, in our DFT code (120 atoms): 64 s on 16 vCPUs (AMD EPYC).", "r²SCAN single points at the full cutoff, on the fine mesh with a search for lower electronic states, and on the coarse mesh, in our DFT code, 9 runs (120 to 121 atoms): 33 to 46 s each on one H100.", "single points in PBEsol, RPBE, optB86b-vdW, in our DFT code, 4 runs (120 to 121 atoms): 11 to 32 s each on one H100.", "relaxations of a reference crystal or molecule in each functional, in our DFT code, 8 runs (1 to 8 atoms): 8 to 103 s each on 8 vCPUs (AMD EPYC, AMD EPYC 9755).", "a search for single sites' forms with the learned potential PET-OMat-S 1.0, which only proposes structures, 2 runs (120 atoms): 57 to 83 s each on 4 vCPUs (Intel Xeon).", "r²SCAN relaxations of one site, in our DFT code, 2 runs (120 atoms): 170 to 476 s each on 8 vCPUs (AMD EPYC 9755).", "a search for forms and paths with the learned potential PET-OMat-S 1.0, which only proposes structures (121 atoms): 1,703 s on 8 vCPUs (AMD EPYC).", "a stretch of the search for the lowest path, which is many r²SCAN relaxations and elastic bands, in our DFT code, 2 runs (121 atoms): 392 to 442 s each on one H100.", "a search for forms and paths with the learned potential PET-MAD-S 1.6, which only proposes structures (121 atoms): 4,337 s on 8 vCPUs (AMD EPYC)."]}